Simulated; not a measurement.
{"formula": "CoAuSe4", "space_group": "P2/m", "property": "optical response and colour of a metal", "method": {"name": "r²SCAN", "program": "dft", "known_error": "In our tests on 21 metals, its reflectance near 633 nm missed the measured one by 4 percentage points in the median, but by 19 to 28 in copper, TiN and AuAl₂, and in an earlier test by 38 in VN."}, "notes": ["The spectrum is that of independent particles, without local fields or spin–orbit coupling. The free electrons' damping isn't calculated, but taken as 0.1 eV. The transitions between bands are smeared by 0.1 eV, and their lifetimes, which would smooth peaks and dips, are left out.", "A reflectance is a flat surface's at normal incidence, and the colour is that of its mirror reflection in daylight. They and ε are means over polarisations. The film is free-standing and has that mean ε, and the sunlight is AM1.5G. The sphere is far smaller than the wavelength, and a value for a range is a mean over photon energy. The dip is the lowest clear local minimum from 390 to 750 nm, and its place is only rough."], "caution": "The crystal's structure or ground state is in some doubt; see the notes after the results.", "values": {"unscreened_plasma_energy_of_free_electrons_eV": null, "polarisation_of_plasmon_and_onset": "none, as they are those of the mean ε", "lowest_plasmon_eV": null, "interband_onset_eV": 0.77, "reflectance_percent": {"450 nm": 46, "550 nm": 50, "633 nm": 49, "650 nm": 49}, "permittivity_at_633_nm": {"ε1": 11, "ε2": 20}, "dip_in_reflectance": {"wavelength_nm": 420, "reflectance_percent": 44}, "interband_ε2": {"0.5 eV": 0.01, "0.75 eV": 0.8, "1 eV": 7.5, "1.25 eV": 18, "1.5 eV": 22, "2 eV": 21, "3 eV": 14, "5 eV": 5.9}, "colour_CIELAB": {"L*": 76, "a*": -1, "b*": 3, "C*": 4}, "sunlight_absorbed_by_an_opaque_piece_percent": 52, "daylight_through_a_10_nm_film_percent": 24, "width_of_hyperbolic_range_eV": 0.0, "absorption_of_a_small_sphere_in_water_um2_per_um3": {"400 to 700 nm": 12, "700 to 1350 nm": 2.4}, "mean_interband_ε2_from_800_to_2500_nm": 9.7}, "structure": {"cell": {"a": 4.844, "b": 3.638, "c": 7.127, "beta": 91.76}, "sites": [["Co", "1a", 0, 0, 0], ["Au", "1f", 0, 0.5, 0.5], ["Se", "2m", 0.2069, 0, 0.3082], ["Se", "2n", 0.2902, 0.5, 0.901]], "relaxed_in": "r²SCAN", "starting_structure": "a calculated one from the Alexandria database"}, "ground_state": {"method": "r²SCAN", "program": "dft", "energy_above_hull_meV_per_atom": 0, "magnetic_order": "none"}, "notes_on_the_results": {"notes": ["In this method it is a semimetal, whose few free carriers depend on how the Fermi level is smeared. Their plasma energy comes out about 0.6 eV (0.7 along b, 0.6 at 26° from a and 0.4 at 28° from c), which is too rough to count as a value, and the plasmon gets none either.", "Up to 8 eV, the mean ε₂ of the transitions between bands has local peaks of 22 at 1.5 eV, 16 at 3.2 eV, 8.1 at 5.4 eV and 5.2 at 6.9 eV. It first reaches 1 at 0.77 eV.", "At 633 nm, by axis, ε is 5.8 + 30i along b, 8.9 + 16i at 22° from a and 19 + 15i at 23° from c. Depending on the polarisation, the reflectance runs from 41 to 58%, a contrast of 17 points.", "The absorption of a small sphere of it in water has no strong, clear peak between 0.5 and 5 eV, but rises to 60 μm² per μm³ by 5 eV. The sphere's plasmon needs ε₁ near −3.5 and a small ε₂.", "From 6.30 eV to 8 eV, the highest that is looked at, ε₁ is negative for one polarisation and positive for another, and that is the widest of several such stretches. But to count as hyperbolic it has to be larger in size than ε₂ in both, and no such range is 0.05 eV wide. Within that stretch it comes nearest at 7.92 eV, where ε is −1.1 + 3.1i at 7° from c and 1.3 + 3.9i nearly perpendicular to the bc plane.", "The remaining notes are on the crystal's structure and ground state.", "The ground state's bands, in r²SCAN, touch or overlap only slightly, and that functional can close a real gap."]}, "run_times": {"this_property": ["r²SCAN single point with independent-particle optics (6 atoms, 480 k-points, 42 empty bands, k·p interpolation between the k-points): 26 min on 4 vCPUs (AMD EPYC)."]}}